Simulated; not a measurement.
{"material": "SrZr₀.₂₅Ti₀.₇₅O₃/KNbO₃ on PrScO₃(001)", "family": "junctions of perovskite oxides", "design": {"substrate": "PrScO3", "face": "001", "first": "SrZr0.25Ti0.75O3", "second": "KNbO3"}, "junction": "SrZr₀.₂₅Ti₀.₇₅O₃/KNbO₃ on PrScO₃(001)", "structure": "perovskite", "substrate": "PrScO₃", "face": "(001)", "method": {"program": "dft", "version": "0.2.0 for most permittivities and relaxations of superlattices", "settings": "PAW at 520 eV. Each layer is relaxed in r²SCAN as a strained bulk crystal. Its band edges are those of a dielectric-dependent hybrid, which is PBE0 with its share of exact exchange set once to the inverse of the layer's electronic permittivity in r²SCAN. r²SCAN adds the shifts from a finer k-mesh and from spin–orbit coupling. The potentials at the atoms of an r²SCAN superlattice line up the two layers, whose middles are held while the interfaces relax, and the barriers are the mean of its two interfaces'."}, "check_against_measurements": {"summary": "The barrier for holes was compared with five measured junctions (Schafranek et al., 2011; Treske et al., 2015; Baniecki et al., 2017; Kim et al., 2019; Hoffmann et al., 2026), which are too few for a verdict. Two of the five are photoemission values that their authors think 0.3 and 0.4 eV too small, and two more junctions were left out since laboratories disagree. Its mean error was 0.58 eV in a value, more than the measured values' mean size of 0.34 eV, and 0.43 eV in a change between two junctions, which beats predicting no change (0.73 eV) only through one of the five. Two barriers calculated as 1.1 eV were measured as 0.16 and 0.30 eV, and one calculated as −0.54 eV as 0.15 eV. HSE06, which hadn't been chosen beforehand, did better on the same five, with 0.37 eV in a value and 0.16 eV in a change. The barrier for electrons did worse than predicting no change, with a mean error of 1.2 eV on six junctions, whose values were derived from valence offsets and gaps, or from tunnelling fits that their authors call underestimates (Kim et al., 2017 and 2019; Cho et al., 2021). Alloys and the gaps are unchecked.", "properties": {"barrier for holes": {"bar": "missed, with too few cases, an error in a change of 0.43 eV, against a bar of 0.35 and 0.73 for predicting no change, and an error in a value of 0.58 eV, against a bar of 0.17", "least_change_taken_as_resolved": "0.75 eV"}}, "failed": {"barrier for electrons": "an error in a change of 0.83 eV, against a bar of 0.13 and 0.27 for predicting no change"}}, "warnings": "An alloy is one small ordered cell, the interfaces are undoped, and the atoms don't vibrate. Whether a layer could be grown, or would relax its strain, separate or take another structure, is untested. Each bulk layer keeps a centre of inversion, so a ferroelectric is calculated unpolarised. The superlattice's free planes can polarise. In five junctions with a titanate, barring their moves in the plane changed the r²SCAN line-up by up to 0.05 eV. Relaxed in the DFT code's r²SCAN, eleven alloys' lattice constants lay from 0.1% below to 0.8% above the interpolated ones, so an alloy's strains can be out by that much. Two B cations in equal amounts are in rock-salt order, whose gap may be far from a random alloy's. The layers share an AO plane at one interface and a BO₂ plane at the other, and the barriers are the mean of the two. Those planes leave no charge even where the cations' valences differ, so any electron gas is left out.", "definitions": "The barrier for electrons is the second layer's conduction edge less the first's, and that for holes is the first's valence edge less the second's. Of the four methods, the last is the result, and the only one that the check against measurements speaks of. The substrate only sets the lattice in the plane. Strain is positive under tension, against a lattice that in an alloy is interpolated linearly between calculated ones.", "barriers_from_the_first_layer_into_the_second_eV": {"r²SCAN": {"electrons": -0.427, "holes": -0.049}, "HSE06": {"electrons": -0.651, "holes": -0.058}, "dielectric-dependent hybrid": {"electrons": -0.639, "holes": -0.164}, "that hybrid with spin–orbit coupling": {"electrons": -0.674, "holes": -0.166}}, "calculated_alignment": "straddling (type I)", "layers": [{"material": "SrZr₀.₂₅Ti₀.₇₅O₃", "is_an_ordered_model_of_an_alloy": true, "strains_along_the_cell_vectors_in_the_plane_percent": [2.0, 2.0], "principal_strains_in_the_plane_percent": [2.0, 2.0], "strain_along_the_growth_percent": -0.99, "mean_bonds_A": {"Zr–O": 2.082, "Ti–O": 1.987}, "mean_B_O_B_angles_degrees": {"in the plane": 168.3, "across the plane": 165.9}, "electronic_permittivity_r2scan": 5.25, "share_of_exact_exchange": 0.19, "orbitals_of_the_edges_r2scan": {"valence": {"O 2p": 0.993}, "conduction": {"O 2p": 0.01, "Ti 3d": 0.987}}, "gap_eV": {"r²SCAN": 2.361, "HSE06": 3.468, "dielectric-dependent hybrid": 3.662, "that hybrid with spin–orbit coupling": 3.661}, "structure_before_relaxing_A": {"symbols": ["O", "O", "O", "O", "O", "O", "O", "O", "O", "O", "O", "O", "Zr", "Ti", "Ti", "Ti", "Sr", "Sr", "Sr", "Sr"], "cell": [[5.708, 0.0, 0.0], [0.0, 5.708, 0.0], [0.0, 0.0, 7.82046]], "positions": [[1.2843, 1.5697, -0.19551], [4.1383, 1.2843, 0.19551], [1.5697, 4.4237, -0.19551], [4.4237, 4.1383, 0.19551], [0.285402, 0.0, 1.955115], [2.568598, 2.854, 1.955115], [1.2843, 1.5697, 4.10574], [4.1383, 1.2843, 3.71472], [1.5697, 4.4237, 4.10574], [4.4237, 4.1383, 3.71472], [-0.285402, 0.0, 5.865345], [3.139402, 2.854, 5.865345], [0.0, 0.0, 0.0], [2.854, 2.854, 0.0], [0.0, 0.0, 3.91023], [2.854, 2.854, 3.91023], [2.854, 0.0, 1.955115], [0.0, 2.854, 1.955115], [2.854, 0.0, 5.865345], [0.0, 2.854, 5.865345]]}, "structure_after_relaxing_A": {"symbols": ["O", "O", "O", "O", "O", "O", "O", "O", "O", "O", "O", "O", "Zr", "Ti", "Ti", "Ti", "Sr", "Sr", "Sr", "Sr"], "cell": [[5.708, 0.0, 0.0], [0.0, 5.708, 0.0], [0.00316, -0.017894, 7.835739]], "positions": [[1.339941, 1.588782, 7.660844], [4.100018, 1.334157, 0.166769], [1.611142, 4.355948, 7.668971], [4.371218, 4.101324, 0.174896], [0.254058, 0.012558, 2.035355], [2.625314, 2.8624, 1.979399], [1.429836, 1.421176, 4.078319], [4.281851, 1.419826, 3.762133], [1.429309, 4.27028, 4.073606], [4.281324, 4.26893, 3.75742], [5.457102, -0.030453, 5.800385], [3.085846, 2.827706, 5.85634], [-0.0, 0.0, 0.0], [2.854, 2.854, 0.0], [0.00158, -0.008947, 3.91787], [2.85558, 2.845053, 3.91787], [2.853426, -0.043271, 2.018809], [0.002162, 2.819824, 2.021371], [2.857734, 0.025376, 5.81693], [0.000998, 2.870281, 5.814368]]}}, {"material": "KNbO₃", "is_an_ordered_model_of_an_alloy": false, "strains_along_the_cell_vectors_in_the_plane_percent": [0.99, 0.99], "principal_strains_in_the_plane_percent": [0.99, 0.99], "strain_along_the_growth_percent": -0.37, "mean_bonds_A": {"Nb–O": 2.009}, "mean_B_O_B_angles_degrees": {"in the plane": 180.0, "across the plane": 180.0}, "electronic_permittivity_r2scan": 5.79, "share_of_exact_exchange": 0.173, "orbitals_of_the_edges_r2scan": {"valence": {"O 2p": 1.0}, "conduction": {"Nb 4d": 1.0}}, "gap_eV": {"r²SCAN": 1.885, "HSE06": 2.759, "dielectric-dependent hybrid": 2.859, "that hybrid with spin–orbit coupling": 2.821}, "structure_before_relaxing_A": {"symbols": ["O", "O", "O", "O", "O", "O", "O", "O", "O", "O", "O", "O", "Nb", "Nb", "Nb", "Nb", "K", "K", "K", "K"], "cell": [[5.708, 0.0, 0.0], [0.0, 5.708, 0.0], [0.0, 0.0, 7.944863]], "positions": [[1.2843, 1.5697, -0.19865], [4.1383, 1.2843, 0.19865], [1.5697, 4.4237, -0.19865], [4.4237, 4.1383, 0.19865], [0.285359, 0.0, 1.986216], [2.568641, 2.854, 1.986216], [1.2843, 1.5697, 4.171081], [4.1383, 1.2843, 3.773782], [1.5697, 4.4237, 4.171081], [4.4237, 4.1383, 3.773782], [-0.285359, 0.0, 5.958647], [3.139359, 2.854, 5.958647], [0.0, 0.0, 0.0], [2.854, 2.854, 0.0], [0.0, 0.0, 3.972431], [2.854, 2.854, 3.972431], [2.854, 0.0, 1.986216], [0.0, 2.854, 1.986216], [2.854, 0.0, 5.958647], [0.0, 2.854, 5.958647]]}, "structure_after_relaxing_A": {"symbols": ["O", "O", "O", "O", "O", "O", "O", "O", "O", "O", "O", "O", "Nb", "Nb", "Nb", "Nb", "K", "K", "K", "K"], "cell": [[5.708, 0.0, 0.0], [0.0, 5.708, 0.0], [0.0, 0.0, 7.962785]], "positions": [[1.42703, 1.426978, 7.962469], [4.28103, 1.427022, 0.000316], [1.42697, 4.280978, 7.962469], [4.28097, 4.281022, 0.000316], [0.000495, -8.2e-05, 1.990696], [2.853505, 2.853918, 1.990696], [1.42703, 1.426978, 3.981708], [4.28103, 1.427022, 3.981076], [1.42697, 4.280978, 3.981708], [4.28097, 4.281022, 3.981076], [5.707505, 8.2e-05, 5.972088], [2.854495, 2.854082, 5.972088], [-0.0, 0.0, 0.0], [2.854, 2.854, 0.0], [-0.0, -0.0, 3.981392], [2.854, 2.854, 3.981392], [2.854011, -2.2e-05, 1.990696], [-1.1e-05, 2.853978, 1.990696], [2.853989, 2.2e-05, 5.972088], [1.1e-05, 2.854022, 5.972088]]}}], "superlattice": {"thicknesses_A": {"KNbO₃": 21.9, "SrZr₀.₂₅Ti₀.₇₅O₃": 25.5}, "atoms_held": [1, 3, 6, 8, 11, 14, 17, 20, 23, 26, 29, 31, 34, 36, 39, 42, 45, 48, 51, 53, 56, 59, 63, 66, 70, 73, 76, 79, 82, 85, 89, 92, 95, 98, 102, 105, 108, 111, 115, 118], "structure_before_relaxing_A": {"symbols": ["O", "O", "O", "O", "O", "O", "O", "O", "O", "O", "O", "O", "O", "O", "O", "O", "O", "O", "O", "O", "O", "O", "O", "O", "O", "O", "O", "O", "O", "O", "O", "O", "O", "Nb", "Nb", "Nb", "Nb", "Nb", "Nb", "Nb", "Nb", "Nb", "Nb", "Nb", "K", "K", "K", "K", "K", "K", "K", "K", "K", "K", "K", "O", "O", "O", "O", "O", "O", "O", "O", "O", "O", "O", "O", "O", "O", "O", "O", "O", "O", "O", "O", "O", "O", "O", "O", "O", "O", "O", "O", "O", "O", "O", "O", "O", "O", "O", "O", "O", "O", "O", "Zr", "Zr", "Zr", "Ti", "Ti", "Ti", "Ti", "Ti", "Ti", "Ti", "Ti", "Ti", "Ti", "Sr", "Sr", "Sr", "Sr", "Sr", "Sr", "Sr", "Sr", "Sr", "Sr", "Sr", "Sr", "Sr"], "cell": [[5.708, 0.0, 0.0], [0.0, 5.708, 0.0], [0.01027, -0.058156, 47.36381]], "positions": [[1.4373, 1.368822, 47.363495], [1.42703, 1.426978, 7.962469], [1.42703, 1.426978, 15.925254], [4.28103, 1.427022, 7.963101], [4.28103, 1.427022, 15.925886], [1.43724, 4.222822, 47.363495], [1.42697, 4.280978, 7.962469], [1.42697, 4.280978, 15.925254], [4.28097, 4.281022, 7.963101], [4.28097, 4.281022, 15.925886], [0.000495, -8.2e-05, 1.990696], [5.708495, -8.2e-05, 9.953481], [5.708495, -8.2e-05, 17.916266], [2.853505, 2.853918, 1.990696], [2.853505, 2.853918, 9.953481], [2.853505, 2.853918, 17.916266], [1.42703, 1.426978, 3.981708], [1.42703, 1.426978, 11.944493], [1.42703, 1.426978, 19.907278], [4.28103, 1.427022, 3.981076], [4.28103, 1.427022, 11.943861], [4.28103, 1.427022, 19.906646], [1.42697, 4.280978, 3.981708], [1.42697, 4.280978, 11.944493], [1.42697, 4.280978, 19.907278], [4.28097, 4.281022, 3.981076], [4.28097, 4.281022, 11.943861], [4.28097, 4.281022, 19.906646], [5.707505, 8.2e-05, 5.972088], [5.707505, 8.2e-05, 13.934873], [2.854495, 2.854082, 5.972088], [2.854495, 2.854082, 13.934873], [2.854495, 2.854082, 21.897658], [0.0, 0.0, 0.0], [5.708, 0.0, 7.962785], [5.708, 0.0, 15.92557], [2.854, 2.854, 7.962785], [2.854, 2.854, 15.92557], [5.708, 0.0, 3.981392], [5.708, 0.0, 11.944177], [5.708, 0.0, 19.906962], [2.854, 2.854, 3.981392], [2.854, 2.854, 11.944177], [2.854, 2.854, 19.906962], [2.854011, -2.2e-05, 1.990696], [2.854011, -2.2e-05, 9.953481], [2.854011, -2.2e-05, 17.916266], [5.707989, 2.853978, 1.990696], [5.707989, 2.853978, 9.953481], [5.707989, 2.853978, 17.916266], [2.853989, 2.2e-05, 5.972088], [2.853989, 2.2e-05, 13.934873], [5.708011, 2.854022, 5.972088], [5.708011, 2.854022, 13.934873], [5.708011, 2.854022, 21.897658], [1.337571, 1.602203, 23.681698], [1.340731, 1.584309, 31.517437], [1.343891, 1.566415, 39.353176], [4.100808, 1.329684, 24.023362], [4.103968, 1.31179, 31.859101], [4.107128, 1.293896, 39.69484], [4.100018, 1.334157, 0.166769], [1.608772, 4.369369, 23.689825], [1.611932, 4.351475, 31.525564], [1.615092, 4.333581, 39.361303], [4.372008, 4.096851, 24.031489], [4.375168, 4.078957, 31.867228], [4.378328, 4.061063, 39.702967], [4.371218, 4.101324, 0.174896], [0.254848, 0.008085, 25.891948], [0.258008, -0.009809, 33.727687], [0.261168, -0.027703, 41.563426], [2.626104, 2.857927, 25.835992], [2.629264, 2.840033, 33.671731], [2.632424, 2.822139, 41.50747], [1.430626, 1.416703, 27.934912], [1.433786, 1.398809, 35.770651], [1.436946, 1.380915, 43.60639], [4.282641, 1.415353, 27.618726], [4.285801, 1.397459, 35.454465], [4.288961, 1.379565, 43.290204], [1.430099, 4.265807, 27.930199], [1.433259, 4.247913, 35.765938], [1.436419, 4.230019, 43.601677], [4.282114, 4.264457, 27.614013], [4.285274, 4.246563, 35.449752], [4.288434, 4.228669, 43.285491], [5.454732, -0.017032, 21.821239], [5.457892, -0.034926, 29.656978], [5.461052, 5.65518, 37.492717], [5.464212, 5.637286, 45.328456], [3.086636, 2.823233, 29.712933], [3.089796, 2.805339, 37.548672], [3.092956, 2.787445, 45.384411], [5.70879, -0.004473, 23.856593], [5.71195, -0.022367, 31.692332], [5.71511, -0.040261, 39.528071], [2.85479, 2.849527, 23.856593], [2.85795, 2.831633, 31.692332], [2.86111, 2.813739, 39.528071], [2.854, 2.854, -0.0], [5.71037, -0.01342, 27.774463], [5.71353, -0.031314, 35.610202], [5.71669, -0.049208, 43.445941], [2.85637, 2.84058, 27.774463], [2.85953, 2.822686, 35.610202], [2.86269, 2.804792, 43.445941], [2.854216, 5.660256, 25.875402], [2.857376, 5.642362, 33.711141], [2.860536, 5.624468, 41.54688], [5.710952, 2.815351, 25.877964], [5.714112, 2.797457, 33.713703], [0.009272, 2.779563, 41.549442], [2.855364, 0.038797, 21.837784], [2.858524, 0.020903, 29.673523], [2.861684, 0.003009, 37.509262], [2.864844, -0.014885, 45.345001], [5.709788, 2.865808, 29.670961], [5.712948, 2.847914, 37.5067], [5.716108, 2.83002, 45.342439]]}, "structure_after_relaxing_A": {"symbols": ["O", "O", "O", "O", "O", "O", "O", "O", "O", "O", "O", "O", "O", "O", "O", "O", "O", "O", "O", "O", "O", "O", "O", "O", "O", "O", "O", "O", "O", "O", "O", "O", "O", "Nb", "Nb", "Nb", "Nb", "Nb", "Nb", "Nb", "Nb", "Nb", "Nb", "Nb", "K", "K", "K", "K", "K", "K", "K", "K", "K", "K", "K", "O", "O", "O", "O", "O", "O", "O", "O", "O", "O", "O", "O", "O", "O", "O", "O", "O", "O", "O", "O", "O", "O", "O", "O", "O", "O", "O", "O", "O", "O", "O", "O", "O", "O", "O", "O", "O", "O", "O", "Zr", "Zr", "Zr", "Ti", "Ti", "Ti", "Ti", "Ti", "Ti", "Ti", "Ti", "Ti", "Ti", "Sr", "Sr", "Sr", "Sr", "Sr", "Sr", "Sr", "Sr", "Sr", "Sr", "Sr", "Sr", "Sr"], "cell": [[5.708, 0.0, 0.0], [0.0, 5.708, 0.0], [0.01027, -0.058156, 47.36381]], "positions": [[1.420503, 1.326201, 47.20024], [1.42703, 1.426978, 7.962469], [1.459789, 1.429458, 15.916392], [4.28103, 1.427022, 7.963101], [4.322598, 1.411172, 15.933278], [1.4502, 4.187143, 47.213534], [1.42697, 4.280978, 7.962469], [1.459541, 4.271396, 15.918121], [4.28097, 4.281022, 7.963101], [4.322808, 4.290101, 15.932641], [0.035184, 0.016186, 1.967727], [5.708495, -8.2e-05, 9.953481], [5.738316, -0.004768, 17.915291], [2.822124, 2.87573, 1.968618], [2.853505, 2.853918, 9.953481], [2.82974, 2.846801, 17.904347], [1.433072, 1.469922, 3.971944], [1.42703, 1.426978, 11.944493], [1.421582, 1.389603, 19.978489], [4.272971, 1.471558, 3.949638], [4.28103, 1.427022, 11.943861], [4.233698, 1.400772, 19.874939], [1.411895, 4.332546, 3.978512], [1.42697, 4.280978, 11.944493], [1.427733, 4.306374, 19.979923], [4.296557, 4.334408, 3.95645], [4.28097, 4.281022, 11.943861], [4.239968, 4.281922, 19.871598], [5.702359, 0.024101, 5.964631], [5.707505, 8.2e-05, 13.934873], [2.858587, 2.873256, 5.970425], [2.854495, 2.854082, 13.934873], [2.944029, 2.849303, 21.861799], [-0.006626, 0.118858, 0.035241], [5.708, 0.0, 7.962785], [5.566093, -0.003649, 15.904028], [2.854, 2.854, 7.962785], [2.702828, 2.849987, 15.945443], [5.710824, -0.13692, 4.004795], [5.708, -0.0, 11.944177], [5.842484, -0.01197, 19.872684], [2.851741, 2.712616, 3.92468], [2.854, 2.854, 11.944177], [3.00313, 2.839722, 19.952203], [2.853619, -0.001158, 1.962176], [2.854011, -2.2e-05, 9.953481], [2.854553, -0.008058, 17.893205], [5.710447, 2.864029, 1.96181], [5.707989, 2.853978, 9.953481], [5.702201, 2.846232, 17.911186], [2.855122, -0.028478, 5.980192], [2.853989, 2.2e-05, 13.934873], [5.706857, 2.821006, 5.979947], [5.708011, 2.854022, 13.934873], [5.759906, 2.840711, 21.943135], [1.613718, 1.339808, 23.788888], [1.340731, 1.584309, 31.517437], [1.321615, 1.593693, 39.357567], [4.321697, 1.512609, 24.073273], [4.103968, 1.31179, 31.859101], [4.079257, 1.269258, 39.690045], [4.29525, 1.401271, -0.045091], [1.467588, 4.185699, 23.810055], [1.611932, 4.351475, 31.525564], [1.640416, 4.363008, 39.385462], [4.175205, 4.302177, 24.034455], [4.375168, 4.078957, 31.867228], [4.407813, 4.037342, 39.717131], [4.260607, 4.256077, -0.031917], [0.238597, -0.101077, 25.92324], [0.258008, -0.009809, 33.727687], [0.233146, 0.054908, 41.582574], [2.642183, 2.798275, 25.867803], [2.629264, 2.840033, 33.671731], [2.649349, 2.836422, 41.515518], [1.400573, 1.388767, 27.953822], [1.433786, 1.398809, 35.770651], [1.413581, 1.456061, 43.61482], [4.320969, 1.392035, 27.636474], [4.285801, 1.397459, 35.454465], [4.208253, 1.373035, 43.363781], [1.479229, 4.231176, 27.965624], [1.433259, 4.247913, 35.765938], [1.455424, 4.303136, 43.571163], [4.247988, 4.22754, 27.633974], [4.285274, 4.246563, 35.449752], [4.366922, 4.227932, 43.327029], [5.527135, -0.011275, 21.809048], [5.453475, -0.104938, 29.662035], [5.461052, 5.65518, 37.492717], [5.574332, 5.626875, 45.387115], [3.099243, 2.7833, 29.732926], [3.089796, 2.805339, 37.548672], [2.997779, 2.823494, 45.402024], [5.734652, 0.023355, 23.877128], [5.71195, -0.022367, 31.692332], [5.718858, -0.073336, 39.539693], [2.844811, 2.873712, 23.972426], [2.85795, 2.831633, 31.692332], [2.85802, 2.772182, 39.535745], [2.867881, 3.019597, -0.011905], [5.711964, 0.168244, 27.786222], [5.71353, -0.031314, 35.610202], [5.735132, -0.212447, 43.47057], [2.865138, 3.010171, 27.818723], [2.85953, 2.822686, 35.610202], [2.834823, 2.642855, 43.45985], [2.857528, 5.790859, 25.865609], [2.857376, 5.642362, 33.711141], [2.869574, 5.516478, 41.550153], [5.707682, 2.952561, 25.862548], [5.714112, 2.797457, 33.713703], [-0.004235, 2.681965, 41.561576], [2.926376, -0.028415, 21.969324], [2.863058, 0.096272, 29.700174], [2.861684, 0.003009, 37.509262], [2.879457, -0.051729, 45.399906], [5.711945, 2.944315, 29.696174], [5.712948, 2.847914, 37.5067], [5.695471, 2.807164, 45.407724]]}}, "run_times": ["r²SCAN relaxation of a strained layer in the DFT code, 4 runs (20 atoms): 18 to 65 s each on 16 vCPUs (AMD EPYC, Intel Xeon).", "r²SCAN bands and permittivity of a strained layer in the DFT code, 2 runs (20 atoms): 55 to 168 s each on 16 vCPUs (AMD EPYC, Intel Xeon).", "r²SCAN, HSE06, dielectric-dependent hybrid and spin–orbit levels of a strained layer in the DFT code, 2 runs (20 atoms): 91 to 229 s each on 16 vCPUs (AMD EPYC, Intel Xeon).", "r²SCAN relaxation of the superlattice (120 atoms): 272 s on 16 vCPUs (AMD EPYC)."]}